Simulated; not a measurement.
{"formula": "NbPd2Pt5", "space_group": "I4/mmm", "property": "electric field gradients and quadrupole couplings", "method": {"name": "r²SCAN", "program": "our DFT code", "known_error": "These runs use's own PAW data, which differ from the ground state's."}, "notes": ["The gradients are for atoms at rest. Vzz is the tensor's principal value of largest size. A coupling is the size of eQVzz/h, for the isotope's tabulated quadrupole moment Q (Stone, IAEA, INDC(NDS)-0833, 2021). A site's number counts its element's sites in the structure's order.", "Spin–orbit coupling is left out, which can move the gradients at and beside Pt. In our tests it moved some heavy elements' by next to nothing, and Bi's in Bi₂Se₃ by over half."], "caution": "Some of these results are doubtful; see the notes after them.", "values": {"sites": {"Nb": {"Vzz_1e21_V_per_m2": -2.36, "asymmetry": 0.0, "isotope": "93Nb", "quadrupole_coupling_size_MHz": 18.2, "highest_NQR_line_MHz": 3.04}, "Pd": {"Vzz_1e21_V_per_m2": 1.47, "asymmetry": 0.0, "isotope": "105Pd", "quadrupole_coupling_size_MHz": 23.5, "highest_NQR_line_MHz": 7.05}, "Pt1": {"Vzz_1e21_V_per_m2": -9.01, "asymmetry": 0.0, "Vzz_axis": "along c"}, "Pt2": {"Vzz_1e21_V_per_m2": -6.21, "asymmetry": 0.02, "Vzz_axis": "at right angles to c"}}}, "structure": {"cell": {"a": 3.971, "c": 15.639}, "sites": [["Nb", "2a", 0, 0, 0], ["Pd", "4e", 0, 0, 0.253], ["Pt", "2b", 0, 0, 0.5], ["Pt", "8g", 0, 0.5, 0.1216]], "relaxed_in": "r²SCAN", "starting_structure": "a calculated one from the Alexandria database"}, "ground_state": {"method": "r²SCAN", "program": "our DFT code", "energy_above_hull_meV_per_atom": 1, "magnetic_order": "none"}, "notes_on_the_results": {"notes": ["By Löwdin's projections in our DFT code, Pt1's d orbitals hold 8.91 electrons, and dxy + dx²−y² − (dxz + dyz)/2 − dz² is −0.02, with z along the axis of Vzz; Pt2's d orbitals hold 8.95 electrons, and dxy + dx²−y² − (dxz + dyz)/2 − dz² is 0.00, with z along the axis of Vzz. These counts move charge from anions to cations, so they compare only between sites with like neighbours, and to about 0.03 electron. A positive imbalance makes Vzz more positive, but uneven p orbitals, which aren't counted, often outweigh it.", "The gradient at Pd, Pt1 and Pt2 is what is left of large parts that cancel. In our repeats of gradients over 0.3 × 10²¹ V/m² that passed our other checks, our DFT code's and VASP's sizes differed by over a quarter at 3 of 36 sites of Pd.", "At Nb and Pd, a coarser mesh of k-points may change the gradient by up to a quarter, or by 0.04 × 10²¹ V/m² where it is small.", "We haven't compared a gradient at Pt1 and Pt2 with measurement, so the known error doesn't cover it."]}, "run_times": {"this_property": ["Our DFT code, r²SCAN single point with electric field gradients (8 atoms, 3,087 k-points): 71 s on 4 vCPUs (Intel Xeon).", "Our DFT code, r²SCAN single point with electric field gradients on a coarser k-mesh as a check (8 atoms, 1,600 k-points): 78 s on 4 vCPUs (Intel Xeon).", "Our DFT code, r²SCAN single point (8 atoms, 800 k-points): 27 s on 4 vCPUs (AMD EPYC).", "Together these used 12 vCPU-minutes."]}}